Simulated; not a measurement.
{"formula": "Fe(TeO3)F", "space_group": "P2_1/c", "property": "infrared spectrum", "method": {"name": "r²SCAN+U (U = 2.5 eV on Fe), from the harmonic vibrations at Γ and the Born charges, with those charges from Berry phases, and with the electronic permittivity in HSE06", "program": "dft", "known_error": "In our tests of r²SCAN on 200 measured infrared and Raman lines of 41 crystals, half of the frequencies were within 1.6% and nine in ten within 7%, soft ones worst, but no intensity was compared with a measurement; none of those tests was on a magnet."}, "notes": ["By symmetry, the optical modes are 18Ag + 18Bg, seen in Raman spectra alone; and 17Au + 16Bu, seen in infrared spectra alone.", "Only a few kinds of bond are examined in naming a mode's motion, so it may also stretch others.", "The lines are at their harmonic, transverse frequencies. Stability away from Γ wasn't calculated. Intensities are areas, averaged over directions and for a mole of the formula as it's written. A relative one has the largest as 100, and is null where symmetry forbids the line. Brackets give the direction of the field that is absorbed. Only the main shares of the kinetic energy are given.", "The values leave out spin–orbit coupling.", "The remaining notes are on the crystal's structure and ground state.", "In our tests on oxides, the gap in r²SCAN with a U missed measured ones by 0.5 eV on average, and was about as often too wide as too narrow.", "r²SCAN+U can choose the wrong magnetic order, or give one to a crystal that really has none."], "caution": "Some of these results are doubtful; see the notes after them.", "structure": {"cell": {"a": 5.114, "b": 5.103, "c": 12.835, "beta": 105.42}, "sites": [["Fe", "4e", 0.1102, 0.2458, 0.072], ["Te", "4e", 0.3219, 0.1921, 0.832], ["O", "4e", 0.0762, 0.0787, 0.7031], ["O", "4e", 0.1221, 0.0651, 0.929], ["O", "4e", 0.4565, 0.11, 0.1569], ["F", "4e", 0.2372, 0.5627, 0.0099]], "relaxed_in": "r²SCAN+U (U = 2.5 eV on Fe)", "starting_structure": "a measured one from the Crystallography Open Database"}, "values": {"infrared_active_lines": 33, "strongest_line_cm-1": 583, "its_intensity_km_per_mol": 1108, "total_intensity_km_per_mol": 5113, "highest_polar_longitudinal_frequency_cm-1": 794, "lines": [{"frequency_cm-1": 61, "symmetry": "Bu (⊥ b)", "relative_intensity": 1, "raman_active": false, "kinetic_energy": "Te 46%, Fe 28%, O 16%"}, {"frequency_cm-1": 69, "symmetry": "Au (∥ b)", "relative_intensity": 0, "raman_active": false, "kinetic_energy": "Te 38%, Fe 30%, O 21%"}, {"frequency_cm-1": 76, "symmetry": "Ag", "relative_intensity": null, "raman_active": true, "kinetic_energy": "Te 73%, O 23%"}, {"frequency_cm-1": 85, "symmetry": "Bg", "relative_intensity": null, "raman_active": true, "kinetic_energy": "Te 65%, O 18%, Fe 16%"}, {"frequency_cm-1": 106, "symmetry": "Bg", "relative_intensity": null, "raman_active": true, "kinetic_energy": "Te 69%, O 25%"}, {"frequency_cm-1": 110, "symmetry": "Ag", "relative_intensity": null, "raman_active": true, "kinetic_energy": "Te 40%, O 33%, Fe 25%"}, {"frequency_cm-1": 116, "symmetry": "Au (∥ b)", "relative_intensity": 0, "raman_active": false, "kinetic_energy": "Te 40%, O 31%, Fe 16%"}, {"frequency_cm-1": 120, "symmetry": "Ag", "relative_intensity": null, "raman_active": true, "kinetic_energy": "Te 71%"}, {"frequency_cm-1": 136, "symmetry": "Bg", "relative_intensity": null, "raman_active": true, "kinetic_energy": "Te 61%, O 27%"}, {"frequency_cm-1": 140, "symmetry": "Au (∥ b)", "relative_intensity": 4, "raman_active": false, "kinetic_energy": "Te 69%, O 29%"}, {"frequency_cm-1": 143, "symmetry": "Bu (⊥ b)", "relative_intensity": 3, "raman_active": false, "kinetic_energy": "O 43%, F 22%, Te 22%"}, {"frequency_cm-1": 154, "symmetry": "Ag", "relative_intensity": null, "raman_active": true, "kinetic_energy": "O 52%, Te 29%"}, {"frequency_cm-1": 168, "symmetry": "Au (∥ b)", "relative_intensity": 1, "raman_active": false, "kinetic_energy": "O 40%, Fe 32%, F 26%"}, {"frequency_cm-1": 172, "symmetry": "Ag", "relative_intensity": null, "raman_active": true, "kinetic_energy": "O 55%, F 34%"}, {"frequency_cm-1": 177, "symmetry": "Bg", "relative_intensity": null, "raman_active": true, "kinetic_energy": "O 65%, F 23%"}, {"frequency_cm-1": 178, "symmetry": "Bu (⊥ b)", "relative_intensity": 0, "raman_active": false, "kinetic_energy": "Te 33%, Fe 25%, F 21%"}, {"frequency_cm-1": 187, "symmetry": "Au (∥ b)", "relative_intensity": 0, "raman_active": false, "kinetic_energy": "F 32%, Te 30%, Fe 20%"}, {"frequency_cm-1": 192, "symmetry": "Bg", "relative_intensity": null, "raman_active": true, "kinetic_energy": "F 58%, Fe 26%"}, {"frequency_cm-1": 193, "symmetry": "Ag", "relative_intensity": null, "raman_active": true, "kinetic_energy": "Fe 38%, O 26%, F 24%"}, {"frequency_cm-1": 195, "symmetry": "Bg", "relative_intensity": null, "raman_active": true, "kinetic_energy": "Te 44%, Fe 29%, O 17%"}, {"frequency_cm-1": 211, "symmetry": "Bu (⊥ b)", "relative_intensity": 3, "raman_active": false, "kinetic_energy": "F 49%, O 19%, Te 19%"}, {"frequency_cm-1": 215, "symmetry": "Ag", "relative_intensity": null, "raman_active": true, "kinetic_energy": "O 36%, F 35%, Fe 21%"}, {"frequency_cm-1": 225, "symmetry": "Bu (⊥ b)", "relative_intensity": 12, "raman_active": false, "kinetic_energy": "Fe 32%, F 30%, O 28%"}, {"frequency_cm-1": 227, "symmetry": "Au (∥ b)", "relative_intensity": 5, "raman_active": false, "kinetic_energy": "O 63%, F 24%"}, {"frequency_cm-1": 235, "symmetry": "Bg", "relative_intensity": null, "raman_active": true, "kinetic_energy": "Fe 49%, O 41%"}, {"frequency_cm-1": 240, "symmetry": "Au (∥ b)", "relative_intensity": 3, "raman_active": false, "kinetic_energy": "O 43%, Fe 32%, Te 16%"}, {"frequency_cm-1": 240, "symmetry": "Bu (⊥ b)", "relative_intensity": 2, "raman_active": false, "kinetic_energy": "O 80%, F 16%"}, {"frequency_cm-1": 248, "symmetry": "Au (∥ b)", "relative_intensity": 3, "raman_active": false, "kinetic_energy": "O 39%, F 30%, Fe 21%"}, {"frequency_cm-1": 264, "symmetry": "Bg", "relative_intensity": null, "raman_active": true, "kinetic_energy": "O 65%, Fe 31%"}, {"frequency_cm-1": 266, "symmetry": "Bu (⊥ b)", "relative_intensity": 19, "raman_active": false, "kinetic_energy": "O 70%, Te 19%"}, {"frequency_cm-1": 271, "symmetry": "Ag", "relative_intensity": null, "raman_active": true, "kinetic_energy": "Fe 54%, O 33%"}, {"frequency_cm-1": 278, "symmetry": "Au (∥ b)", "relative_intensity": 5, "raman_active": false, "kinetic_energy": "F 46%, O 36%, Fe 16%"}, {"frequency_cm-1": 280, "symmetry": "Bg", "relative_intensity": null, "raman_active": true, "kinetic_energy": "Fe 50%, F 27%, O 22%"}, {"frequency_cm-1": 286, "symmetry": "Ag", "relative_intensity": null, "raman_active": true, "kinetic_energy": "Fe 45%, O 29%, F 25%"}, {"frequency_cm-1": 298, "symmetry": "Bu (⊥ b)", "relative_intensity": 29, "raman_active": false, "kinetic_energy": "Fe 46%, O 36%"}, {"frequency_cm-1": 310, "symmetry": "Bu (⊥ b)", "relative_intensity": 35, "raman_active": false, "kinetic_energy": "F 44%, Fe 34%, O 21%"}, {"frequency_cm-1": 324, "symmetry": "Ag", "relative_intensity": null, "raman_active": true, "kinetic_energy": "O 56%, F 37%"}, {"frequency_cm-1": 325, "symmetry": "Bg", "relative_intensity": null, "raman_active": true, "kinetic_energy": "F 71%, Fe 15%"}, {"frequency_cm-1": 327, "symmetry": "Ag", "relative_intensity": null, "raman_active": true, "kinetic_energy": "F 40%, Fe 31%, O 21%"}, {"frequency_cm-1": 338, "symmetry": "Au (∥ b)", "relative_intensity": 5, "raman_active": false, "kinetic_energy": "O 60%, F 23%"}, {"frequency_cm-1": 338, "symmetry": "Bg", "relative_intensity": null, "raman_active": true, "kinetic_energy": "O 78%"}, {"frequency_cm-1": 372, "symmetry": "Bg", "relative_intensity": null, "raman_active": true, "kinetic_energy": "O 72%, F 17%"}, {"frequency_cm-1": 372, "symmetry": "Bu (⊥ b)", "relative_intensity": 12, "raman_active": false, "kinetic_energy": "O 66%, Fe 16%"}, {"frequency_cm-1": 375, "symmetry": "Ag", "relative_intensity": null, "raman_active": true, "kinetic_energy": "O 68%, Fe 18%"}, {"frequency_cm-1": 376, "symmetry": "Au (∥ b)", "relative_intensity": 16, "raman_active": false, "kinetic_energy": "Fe 37%, O 28%, F 27%"}, {"frequency_cm-1": 384, "symmetry": "Bu (⊥ b)", "relative_intensity": 9, "raman_active": false, "kinetic_energy": "F 50%, Fe 28%, O 21%"}, {"frequency_cm-1": 393, "symmetry": "Au (∥ b)", "relative_intensity": 3, "raman_active": false, "kinetic_energy": "O 50%, F 28%, Fe 20%"}, {"frequency_cm-1": 414, "symmetry": "Bg", "relative_intensity": null, "raman_active": true, "kinetic_energy": "O 55%, Fe 24%, F 17%"}, {"frequency_cm-1": 418, "symmetry": "Ag", "relative_intensity": null, "raman_active": true, "kinetic_energy": "O 57%, F 32%", "motion": "stretches Fe–O"}, {"frequency_cm-1": 439, "symmetry": "Bu (⊥ b)", "relative_intensity": 32, "raman_active": false, "kinetic_energy": "O 79%", "motion": "stretches Fe–O"}, {"frequency_cm-1": 446, "symmetry": "Ag", "relative_intensity": null, "raman_active": true, "kinetic_energy": "O 42%, F 41%"}, {"frequency_cm-1": 454, "symmetry": "Au (∥ b)", "relative_intensity": 28, "raman_active": false, "kinetic_energy": "O 80%", "motion": "stretches Fe–O"}, {"frequency_cm-1": 456, "symmetry": "Bg", "relative_intensity": null, "raman_active": true, "kinetic_energy": "F 61%, O 26%"}, {"frequency_cm-1": 477, "symmetry": "Ag", "relative_intensity": null, "raman_active": true, "kinetic_energy": "O 74%", "motion": "stretches Fe–O"}, {"frequency_cm-1": 504, "symmetry": "Bg", "relative_intensity": null, "raman_active": true, "kinetic_energy": "O 87%", "motion": "stretches Fe–O"}, {"frequency_cm-1": 505, "symmetry": "Bu (⊥ b)", "relative_intensity": 30, "raman_active": false, "kinetic_energy": "O 88%", "motion": "stretches Fe–O"}, {"frequency_cm-1": 533, "symmetry": "Au (∥ b)", "relative_intensity": 14, "raman_active": false, "kinetic_energy": "O 75%", "motion": "stretches Fe–O"}, {"frequency_cm-1": 583, "symmetry": "Bu (⊥ b)", "relative_intensity": 100, "raman_active": false, "kinetic_energy": "O 93%", "motion": "stretches Te–O and Fe–O"}, {"frequency_cm-1": 629, "symmetry": "Au (∥ b)", "relative_intensity": 0, "raman_active": false, "kinetic_energy": "O 86%", "motion": "stretches Te–O"}, {"frequency_cm-1": 637, "symmetry": "Bg", "relative_intensity": null, "raman_active": true, "kinetic_energy": "O 95%", "motion": "stretches Te–O and Fe–O"}, {"frequency_cm-1": 651, "symmetry": "Ag", "relative_intensity": null, "raman_active": true, "kinetic_energy": "O 93%", "motion": "stretches Te–O"}, {"frequency_cm-1": 659, "symmetry": "Au (∥ b)", "relative_intensity": 5, "raman_active": false, "kinetic_energy": "O 90%", "motion": "stretches Te–O"}, {"frequency_cm-1": 659, "symmetry": "Ag", "relative_intensity": null, "raman_active": true, "kinetic_energy": "O 92%", "motion": "stretches Te–O"}, {"frequency_cm-1": 685, "symmetry": "Bu (⊥ b)", "relative_intensity": 57, "raman_active": false, "kinetic_energy": "O 90%", "motion": "stretches Te–O"}, {"frequency_cm-1": 752, "symmetry": "Au (∥ b)", "relative_intensity": 21, "raman_active": false, "kinetic_energy": "O 93%", "motion": "stretches Te–O and Fe–O"}, {"frequency_cm-1": 757, "symmetry": "Bu (⊥ b)", "relative_intensity": 3, "raman_active": false, "kinetic_energy": "O 94%", "motion": "stretches Te–O"}, {"frequency_cm-1": 761, "symmetry": "Bg", "relative_intensity": null, "raman_active": true, "kinetic_energy": "O 92%", "motion": "stretches Te–O"}, {"frequency_cm-1": 765, "symmetry": "Ag", "relative_intensity": null, "raman_active": true, "kinetic_energy": "O 95%", "motion": "stretches Te–O and Fe–O"}, {"frequency_cm-1": 775, "symmetry": "Bg", "relative_intensity": null, "raman_active": true, "kinetic_energy": "O 93%", "motion": "stretches Te–O and Fe–O"}]}, "ground_state": {"method": "r²SCAN+U", "program": "dft", "energy_above_hull_meV_per_atom": 0, "magnetic_order": "antiferromagnetic"}, "notes_on_the_results": {"notes": ["The field's k-mesh was a little too coarse. So HSE06's response is corrected by half of the change that PBEsol+U shows from that mesh to a converged one, since HSE06's electronic permittivity changed by about that share in our tests. Uncorrected, the mean electronic permittivity is 4.14. In our tests HSE06's electronic permittivity was 5% below the measured one in MnO, and 7 to 25% below PBEsol+U's in four oxides.", "The Born charges, as means over directions and each element's atoms, are 3.95 for Fe, 4.15 for Te, −2.19 for O and −1.53 for F. A line's dipole needn't follow from the mean Born charges, since their principal values run from 2.68 to 5.08 for Te, from −4.11 to −0.84 for O and from −2.05 to −1.02 for F."]}, "run_times": {"this_property": ["r²SCAN+U finite-difference Γ-point phonons with their ground state (24 atoms, 60 k-points, spin-polarised): 43 min on 16 vCPUs (AMD EPYC).", "r²SCAN+U single point with Berry-phase polarisation, 37 runs (24 atoms, 108 k-points, spin-polarised): 2.7 to 5.0 min each on 16 vCPUs (AMD EPYC), summing to 2.6 h.", "HSE06 single point (24 atoms, 18 k-points, spin-polarised): 72 s on 16 vCPUs (AMD EPYC).", "HSE06 DFPT permittivity and Born charges with their ground state (24 atoms, 18 k-points, spin-polarised): 36 min on 32 vCPUs (AMD EPYC).", "PBEsol+U single point (24 atoms, 32 k-points, spin-polarised): 67 s on 4 vCPUs (AMD EPYC).", "PBEsol+U single point (24 atoms, 120 k-points, spin-polarised): 37 s on 16 vCPUs (AMD EPYC).", "PBEsol+U single point with band energies, 2 runs (24 atoms, 120 k-points, spin-polarised): 43 s (bands at 34 k-points) and 66 s (bands at 89 k-points) on 16 vCPUs (AMD EPYC).", "PBEsol+U DFPT permittivity and Born charges with their ground state, 2 runs (24 atoms, spin-polarised): 4.2 min (18 k-points) and 13 min (60 k-points, 240-point k-mesh for the field's response in a reduced basis) on 16 vCPUs (AMD EPYC).", "Together these used 79 vCPU-hours."]}}